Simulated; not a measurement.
{"formula": "Cu3Fe2(SeO3)6", "space_group": "P2_1/c", "property": "orbital make-up of the electronic states", "method": {"name": "r²SCAN+U (U = 3 eV on Cu and 2.5 eV on Fe), with Löwdin's projections of the states", "program": "our DFT code", "known_error": "In our tests on eleven compounds of Cr to Ni, VASP's U, which acts on other orbitals than our DFT code's, gave the d states 1 to 9 points more of the valence edge, in one made the lowest empty state another band's, and moved the d states' centre up by up to 0.4 eV and the anion's p down by up to 0.6 in the five where those were compared, while another choice of orbitals often changes a share by 10 to 60% of itself."}, "notes": ["Our DFT code projects the states on free atoms' orbitals, made orthogonal by Löwdin's method, and our own script averages over energy, so counts and shares are approximate.", "A shell's centre is the mean energy of the middle 80% of its filled states, over all its element's atoms, and its marks are the means around their 10% and 90% points. Its count includes its share of the bonds, so a formally empty shell has one too.", "What a shell has below the lowest energy that is counted, as in the 2s bands of N, O and F, is left out, so its count can be short.", "Energies are from the valence-band top, and states are counted down to −12 eV. A shell may have gaps between its marks, so its centre is a mean and needn't be a level. Weight in a distant band can pull a mark far out, and the centre too.", "The U lowers the filled states of the shell that it acts on and raises the empty ones, so these figures depend on its size.", "The shares of the highest filled and the lowest empty state are means over any states that are degenerate with them. Those within 0.3 eV can differ, since a flatter band nearby can outweigh that state.", "The rest of the states lies in shells that aren't named, such as most elements' outer s, or in no orbital, as between the atoms. Most metals' empty p shells aren't projected on, so their neighbours' counts and shares take in part of that weight.", "These states are calculated without spin–orbit coupling, which would split Se 4p.", "The remaining notes are on the crystal's structure and ground state.", "A real form can lie above another if it is made at high pressure or temperature. DFT can also misrank two forms, as r²SCAN puts rutile above anatase, and hcp Co above bcc.", "In our tests on ten oxides and oxychlorides of divalent Cu, the gap in r²SCAN with a U missed measured ones by 0.4 eV on average, and was from 1.0 too narrow to 0.4 too wide.", "r²SCAN+U can choose the wrong magnetic order, or give one to a crystal that really has none.", "Where Cu is beyond divalent, the gap and the moments can be false: r²SCAN with a U gave both to LaCuO₃, whose films are paramagnetic metals (Wang et al., arXiv:2504.07369, 2025)."], "caution": "The crystal's structure or ground state is in some doubt; see the notes after the results.", "values": {"filled_shells": {"Cu 3d": {"electrons_per_atom": 9.2, "centre_eV": -3.41, "lower_mark_eV": -5.6, "upper_mark_eV": -1.4}, "Fe 3d": {"electrons_per_atom": 5.6, "centre_eV": -5.91, "lower_mark_eV": -7.2, "upper_mark_eV": -2.0}, "Se 4p": {"electrons_per_atom": 2.1, "centre_eV": -4.99, "lower_mark_eV": -7.0, "upper_mark_eV": -1.3}, "O 2p": {"electrons_per_atom": 5.0, "centre_eV": -3.04, "lower_mark_eV": -6.9, "upper_mark_eV": -0.7}}, "shares_within_0.3_eV_of_the_valence_band_top_percent": {"O 2p": 72, "Cu 3d": 8, "Se 4p": 8, "Fe 3d": 2, "the rest": 10}, "shares_within_0.3_eV_of_the_conduction_band_bottom_percent": {"Cu 3d": 64, "O 2p": 22, "Se 4p": 4, "Fe 3d": 3, "the rest": 6}, "shares_of_the_highest_filled_state_percent": {"O 2p": 72, "Se 4p": 9, "Cu 3d": 7, "Fe 3d": 1, "the rest": 11}, "shares_of_the_lowest_empty_state_percent": {"Cu 3d": 65, "O 2p": 22, "Se 4p": 4, "Fe 3d": 2, "the rest": 6}}, "structure": {"cell": {"a": 5.409, "b": 18.953, "c": 9.147, "beta": 123.76}, "sites": [["Cu", "2a", 0, 0, 0], ["Cu", "4e", 0.2906, 0.0094, 0.6803], ["Fe", "4e", 0.2699, 0.1567, 0.2404], ["Se", "4e", 0.039, 0.7212, 0.0604], ["Se", "4e", 0.2392, 0.5966, 0.8593], ["Se", "4e", 0.4277, 0.6163, 0.4741], ["O", "4e", 0.0157, 0.7141, 0.2391], ["O", "4e", 0.07, 0.1934, 0.9936], ["O", "4e", 0.0781, 0.578, 0.3873], ["O", "4e", 0.1282, 0.5386, 0.9569], ["O", "4e", 0.2982, 0.5392, 0.7355], ["O", "4e", 0.3288, 0.0562, 0.8783], ["O", "4e", 0.4057, 0.1093, 0.4712], ["O", "4e", 0.4141, 0.7299, 0.1612], ["O", "4e", 0.4778, 0.5933, 0.3093]], "relaxed_in": "r²SCAN+U (U = 3 eV on Cu and 2.5 eV on Fe)", "starting_structure": "a measured one from the Crystallography Open Database"}, "ground_state": {"method": "r²SCAN+U", "program": "our DFT code", "energy_above_hull_meV_per_atom": 6, "magnetic_order": "antiferromagnetic"}, "notes_on_the_results": {"notes": ["The remaining notes are on the crystal's structure and ground state.", "The crystal lies 6 meV per atom above another structure of this formula, a measured one (COD 1558109) in space group P2_1/c too but with its atoms arranged differently.", "The electrons with a U may settle in several states, and this is the lowest that a search found in this cell."]}, "run_times": {"this_property": ["Our DFT code, r²SCAN+U single point with density of states (116 atoms, 36 k-points, 120-point k-mesh for the density of states, spin-polarised): 73 min on 32 vCPUs (AMD EPYC)."]}}